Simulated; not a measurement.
{"formula": "NaPb2PuBr8", "space_group": "P-1", "property": "magnetic ground state among collinear orders", "method": {"name": "r²SCAN+U (U = 1 eV on Pu)", "program": "dft", "known_error": "Our tests don't give its error for the magnetic order of a compound of Np or Pu, and it can choose the wrong order, or give one to a crystal that really has none."}, "notes": ["The moments are spins alone, and a site's is that within a sphere whose radius is about 0.4 of its atom's shortest bond.", "The values with spin–orbit coupling rest on a further run, with no atom moved and the spins started along c. All the others leave it out. A small change in an actinide's spin doesn't show that the coupling matters little.", "The moments on plutonium are the spins alone, without the orbital moment, which opposes the spin and is usually as large or larger. The real moments on plutonium, and their order, may be quite different, or they may vanish. With five 5f electrons plutonium's real moment is about 1 μB at most, and with six it is zero, so a larger spin here doesn't mean a larger real moment.", "Without spin–orbit coupling, the gap in r²SCAN+U of a compound of Pb, Bi or Po can be far wider than the real one, as it is in PbTe and Bi₂Te₃.", "With spin–orbit coupling a gap in r²SCAN+U is usually too narrow, so it needn't be nearer the real one than the gap without."], "caution": "Some of these results are doubtful; see the notes after them.", "values": {"magnetic_order": "ferromagnetic", "kind_of_order_is_decided_in_this_method": false, "net_moment_μB_per_formula_unit": 5.0, "magnetisation_T": 0.14, "site_moments_μB": {"Pu": 4.82}, "with_spin_orbit": {"sizes_of_spin_moments_μB": {"Pu": 4.65}, "net_spin_moment_μB_per_formula_unit": 4.85}, "without_it_on_the_same_k_points": {"sizes_of_spin_moments_μB": {"Pu": 4.82}, "net_spin_moment_μB_per_formula_unit": 5.0}, "list_of_orders": [{"order": "spins opposed in all of the Pu–Pu pairs at 6.76 Å, all at 7.12 Å and none at 8.93 Å", "energy_meV_per_magnetic_atom": -0.2}, {"order": "parallel spins", "energy_meV_per_magnetic_atom": 0}, {"order": "spins opposed in all of the Pu–Pu pairs at 6.76 Å, none at 7.12 Å and all at 8.93 Å", "energy_meV_per_magnetic_atom": 0.0}, {"order": "spins opposed in none of the Pu–Pu pairs at 6.76 Å, none at 7.12 Å and all at 8.93 Å", "energy_meV_per_magnetic_atom": 0.1}]}, "structure": {"cell": {"a": 6.756, "b": 7.118, "c": 8.93, "alpha": 89.88, "beta": 90.15, "gamma": 89.51}, "sites": [["Na", "1a", 0, 0, 0], ["Pb", "2i", 0.5004, 0.5002, 0.2405], ["Pu", "1b", 0, 0, 0.5], ["Br", "2i", 0.2373, 0.8494, 0.2567], ["Br", "2i", 0.2366, 0.8514, 0.7434], ["Br", "2i", 0.2398, 0.3344, 0.4995], ["Br", "2i", 0.2567, 0.3415, 0.0001]], "relaxed_in": "r²SCAN+U (U = 1 eV on Pu)", "starting_structure": "a calculated one from the Alexandria database"}, "ground_state": {"method": "r²SCAN+U", "program": "dft", "energy_above_hull_meV_per_atom": 21}, "notes_on_the_results": {"notes": ["By their coarse meshes of k-points, the list's energies can be several meV off.", "The lowest orders that were compared lie within 1 meV per magnetic atom of each other, so in this method the crystal would order only below about 10 K, if at all, unless other pairs of spins couple more strongly.", "The crystal's structure is within 0.1 Å of space group P2/m.", "The magnetic order is undecided, since the lowest states are too close to rank with confidence. One of them has opposed spins and no net moment, and the values are for another.", "No state is clearly lower than this one, of those found from eight collinear starts. The list's distances and energies, per Pu, are from rougher runs with fewer k-points, on the structure relaxed from parallel spins. With the two compared states relaxed and with the full k-points, the best other state lies 0.1 meV per Pu lower. That is so slight that parallel spins are shown by convention. The list leaves out further states, from +0.1 up.", "The electrons with a U may settle in several states, and this is the lowest that a search found in this cell."]}}